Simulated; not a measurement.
{"formula": "Rb7O2I3", "space_group": "Cmmm", "property": "Bader charges", "method": {"name": "r²SCAN+rVV10, with Bader's analysis of the density", "program": "our DFT code", "known_error": "In our tests on over 100 crystals, our DFT code's and VASP's mean charges of an element differed by 0.01 e in the median, and by about 0.3 e at most, in perchlorates, where our DFT code's match a calculation with all the electrons."}, "notes": ["A Bader charge is not an oxidation state: in a salt it's usually smaller, and in an alloy it also counts how the atoms share the space.", "Our own script averages the atoms' charges, and gives any maximum of the density on a bond between two like atoms of a non-metal or metalloid to those atoms.", "The values leave out spin–orbit coupling.", "The remaining notes are on the crystal's structure and ground state.", "The gap in r²SCAN+rVV10 is typically 20 to 30% too narrow, by our tests."], "caution": "The crystal's structure or ground state is in some doubt; see the notes after the results.", "values": {"mean_charges_e": {"Rb": 0.78, "O": -1.51, "I": -0.82}, "mean_basin_volumes_Å3": {"Rb": 29.2, "O": 20.8, "I": 58.9}}, "structure": {"cell": {"a": 5.58, "b": 27.8, "c": 5.444}, "sites": [["Rb", "2a", 0, 0, 0], ["Rb", "4i", 0, 0.1949, 0], ["Rb", "4i", 0, 0.4024, 0], ["Rb", "4j", 0, 0.0981, 0.5], ["O", "4i", 0, 0.1005, 0], ["I", "2c", 0.5, 0, 0.5], ["I", "4j", 0, 0.3103, 0.5]], "relaxed_in": "r²SCAN+rVV10", "starting_structure": "a calculated one from the Alexandria database"}, "ground_state": {"method": "r²SCAN+rVV10", "program": "our DFT code", "energy_above_hull_meV_per_atom": 9, "magnetic_order": "none"}, "notes_on_the_results": {"notes": ["The remaining notes are on the crystal's structure and ground state.", "The crystal's strongest bonds, judged by their lengths, formed layers before its relaxation, and now form a three-dimensional network."]}, "run_times": {"this_property": ["Our DFT code, r²SCAN+rVV10 single point with Bader charges (12 atoms, 100 k-points): 51 s on 4 vCPUs (Intel Xeon)."]}}